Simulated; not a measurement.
{"formula": "K3Cu2Br7", "space_group": "I4/mmm", "property": "Bader charges", "method": {"name": "r²SCAN+U+rVV10 (U = 3 eV on Cu), with Bader's analysis of the density", "program": "our DFT code", "known_error": "In our tests on over 100 crystals, our DFT code's and VASP's mean charges of an element differed by 0.01 e in the median, and by about 0.3 e at most, in perchlorates, where our DFT code's match a calculation with all the electrons."}, "notes": ["Sites are numbered by element in the order of the structure's list, and are given only where an element's atoms differ by 0.05 e or more.", "A Bader charge is not an oxidation state: in a salt it's usually smaller, and in an alloy it also counts how the atoms share the space.", "Our own script averages the atoms' charges, and gives any maximum of the density on a bond between two like atoms of a non-metal or metalloid to those atoms.", "Electrons between the atoms, as in an electride, count as an atom's unless the density has a maximum there."], "caution": "The crystal's structure or ground state is in some doubt; see the notes after the results.", "structure": {"cell": {"a": 5.085, "c": 25.925}, "sites": [["K", "2a", 0, 0, 0], ["K", "4e", 0, 0, 0.1792], ["Cu", "4e", 0, 0, 0.4013], ["Br", "2b", 0, 0, 0.5], ["Br", "4e", 0, 0, 0.3043], ["Br", "8g", 0, 0.5, 0.0933]], "relaxed_in": "r²SCAN+U+rVV10 (U = 3 eV on Cu)", "starting_structure": "a calculated one from the Alexandria database"}, "values": {"mean_charges_e": {"K": 0.86, "Cu": 0.72, "Br": -0.58}, "charges_of_unlike_sites_e": {"Br1": -0.48, "Br2": -0.68, "Br3": -0.55}, "mean_basin_volumes_Å3": {"K": 21.9, "Cu": 11.4, "Br": 34.9}}, "ground_state": {"method": "r²SCAN+U+rVV10", "program": "our DFT code", "energy_above_hull_meV_per_atom": 36, "magnetic_order": "none"}, "notes_on_the_results": {"notes": ["The remaining notes are on the crystal's structure and ground state.", "The crystal comes out as a metal with its U, which suits insulators: a U favours moments, and an order of charges or orbitals that would open a gap can be missed."]}, "run_times": {"this_property": ["Our DFT code, r²SCAN+U+rVV10 single point with Bader charges (12 atoms, 256 k-points): 37 s on 4 vCPUs (Intel Xeon)."]}}